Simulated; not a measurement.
{"subject": "Diffusion of one Cu adatom on Pt(111) with a quarter monolayer of O", "series": ["Adatoms on Pt(111) with a quarter monolayer of O, in which the adatom changes", "Cu adatoms on Pt(111), with a quarter monolayer of an adsorbate, in which the adsorbate changes"], "substrate": "The cell has Pt₆₄O₄ and one adatom, in 11.10 × 11.10 Å at 60°, and is 23.5 Å high. It was cut from the fcc crystal (a = 3.926 Å in r²SCAN+rVV10), with close-packed rows along x, and its lowest 32 atoms are held. The added element's arrangement is a chosen model, p(2×2) and begun in the fcc hollows, and wasn't compared with others, such as mixed, clustered or misfitted ones. The clean slab was relaxed in each semilocal method, also from one random shake, which found nothing lower by over 0.02 eV. No other reconstruction was tried, whatever the real face does.", "method": {"r²SCAN+rVV10": "Plane-wave PAW in the DFT code, with a cutoff of 570 eV (the middle of a smooth one), 3 × 3 k-points centred on Γ, Gaussian smearing of 0.15 eV extrapolated to zero, and a dipole correction. Sites and saddles were run without spin, unless a test of each found a lower magnetic state. Each site and saddle is converged to 0.03 eV/Å on DFT's own forces, and each saddle's DFT curvature along its path is negative or nearly zero, unless a doubt says otherwise. Forces had an SCF tolerance of 1e-6 eV an atom, which is looser than the default. Each energy had the default, and the program's search for lower electronic states.", "PBEsol": "Converged in the same way at its own lattice constant (-0.2%), with a cutoff of 510 eV. Its points began at r²SCAN+rVV10's, and it had no search of its own for other sites or paths.", "RPBE": "Converged in the same way at its own lattice constant (+1.7%), with a cutoff of 510 eV. r²SCAN+rVV10's points didn't give its barriers, so it had a search of its own, from those paths.", "search": "The learned potential PET-MAD-S v1.6.0 and then PET-OMAD-S v1.0.0, corrected to this case's 21 r²SCAN+rVV10 points, proposed the structures. From 11 unlike places it found 5 sites and traced 7 paths between sites. Exchange with the surface's atoms isn't covered. Every energy here is DFT's, but which sites a saddle joins, and the stability of each point in other directions, rest on that corrected potential.", "left_out": "The energies have no zero-point or thermal part, and no spin–orbit coupling. The cell is neutral, and the surface has no defects but those named."}, "known_errors": ["No measurement on a strained, capped, alloyed or partly covered metal was compared. Against 87 measured barriers on flat faces, mostly of metals, r²SCAN+rVV10's median error is 26% (0.08 eV), more often too high than too low, which misses our mark of 20%. Between cases that share an adatom or a substrate and differ by over 0.1 eV, it has the right order in 169 of 186 pairs, with a mean error of 47% of the mean difference. The measurements have errors too, and those of different laboratories sometimes differ severalfold. On the 67 that all three have, the median errors are 25% in r²SCAN+rVV10, 26% in PBEsol and 19% in RPBE.", "Against 26 measured adsorption energies of metal atoms, nearly all on metals, r²SCAN+rVV10's median error is 26% (0.53 eV; always guessing the measured median gives 15%), and it binds too strongly in 21. That misses our mark of 10%.", "A harder search from other starts, begun on another potential, was made for 24 random cases of this sort. It changed none of 31 barriers by over 0.03 eV, and 2 more had a value in only one of the searches. Rearranged structures are only met by chance, and it met one over 0.1 eV below the usual search's lowest in 1 of those cases. In one its lowest site was 1.6 eV (20%) higher.", "In 15 random cases on flat metals, two more layers with a finer k-mesh and more vacuum changed barriers by a mean of 0.01 eV (2% of their mean size) and at most 0.03 eV, and adsorption energies by a mean of 0.04 eV (1% or less of their mean size) and at most 0.14 eV. In 1 case the larger cell gave no barrier. In one more the two cells' lowest sites were unlike structures, 2.8 eV apart.", "In 11 random cases on flat metals, a wider cell changed barriers by a mean of 0.01 eV (3% of their mean size) and at most 0.07 eV, and adsorption energies by a mean of 0.04 eV (1% of their mean size) and at most 0.11 eV. In one more the two cells' lowest sites were unlike structures, 1.1 eV apart."], "meanings": "An adsorption energy is from the clean slab and the free atom, and is negative where the atom binds. A barrier for hopping is the highest saddle on the lowest route that was found from the adatom's lowest site to a copy of it, less that site's energy. A structure counts as rearranged, and not as a site, if an atom of the slab has left its place, or if the adatom lies over 2 Å below where it would touch the slab from above (by covalent radii). The capping O isn't counted in that height, so a site may lie between the caps or under them. At a site the O may have moved to the next hollow, but not off the slab.", "doubts": ["Some of these results are doubtful; see the notes after them."], "energies_eV": {"barrier for hopping, in the easiest direction": {"r²SCAN+rVV10": 0.246, "PBEsol": 0.252, "RPBE": 0.26}, "adsorption energy": {"r²SCAN+rVV10": -3.221, "PBEsol": -3.082, "RPBE": -2.287}}, "agreement_between_methods": ["The barrier for hopping spans 0.014 eV among these 3 methods, or 6% of their mean size.", "The adsorption energy spans 0.934 eV among these 3 methods, or 33% of their mean size.", "They agree on the sign of each energy that more than one of them gives."], "rates_per_second": {"about": "At 25, 100, 250 and 400 °C, for crossing one copy of that saddle from the site that its barrier counts from, by transition-state theory with no tunnelling or recrossing. Every method takes r²SCAN+rVV10's prefactors, which treat the adatom alone, on a held slab, as a quantum harmonic oscillator. The prefactors haven't been checked against measurements, and an error of 0.1 eV in a barrier changes a rate 49-fold at 25 °C and 5.6-fold at 400 °C.", "hopping, in the easiest direction": {"prefactor": "2.6e12, 2.6e12, 2.6e12, 2.6e12 (from vibrations of 3.4, 3.5 and 6.0 THz at the site, and 4.3 and 6.2 THz across the saddle)", "r²SCAN+rVV10": "1.8e8, 1.2e9, 1.1e10, 3.8e10", "PBEsol": "1.4e8, 1.0e9, 9.8e9, 3.4e10", "RPBE": "1.1e8, 8.1e8, 8.2e9, 3.0e10", "fastest_over_slowest": "1.7, 1.5, 1.4, 1.3"}}, "routes_in_r²SCAN+rVV10": {"barrier for hopping, in the easiest direction": "Routes of this height span the whole plane. On the corrected potential one of them has 4 moves, of 1.8, 1.8, 1.4 and 1.4 Å, and advances by (2.8, 4.8) Å."}, "sites_and_saddles_in_r²SCAN+rVV10": {"lowest site": {"place": "an fcc hollow (above no atom of the second layer)", "nearest_neighbours_A": "1 Pt at 2.46, 2 Pt at 2.49", "height_over_the_clean_slab's_outermost_atom_A": 0.69, "most_displaced_atom_of_the_slab": "Pt, by 0.07 Å", "adatom's_Bader_charge_e": 0.45, "adatom's_Hirshfeld_moment_muB": 0.0, "change_in_the_work_function_eV": -0.65, "atoms_around_the_adatom_A": "Cu 0.00 0.00 0.00; Pt -1.29 -0.74 -1.96; Pt 0.19 1.71 -1.80; Pt 1.58 -0.69 -1.80; O -1.28 2.54 -0.68; O 1.56 -2.38 -0.68; Pt -2.70 1.66 -1.83; Pt 0.09 -3.17 -1.83; Pt 2.88 1.66 -1.83"}, "saddle of the hop": {"energy_over_the_lowest_site_eV": 0.246, "place": "a bridge", "nearest_neighbours_A": "2 Pt at 2.42", "height_over_the_clean_slab's_outermost_atom_A": 0.77, "most_displaced_atom_of_the_slab": "Pt, by 0.10 Å", "adatom's_Bader_charge_e": 0.45, "adatom's_Hirshfeld_moment_muB": 0.0, "change_in_the_work_function_eV": -0.71, "adatom's_rough_share_of_the_motion_along_the_path": 0.93, "atoms_around_the_adatom_A": "Cu 0.00 0.00 0.00; Pt -0.76 -1.21 -1.95; Pt 0.66 1.26 -1.95; Pt -2.04 1.18 -1.84; O -0.74 -2.86 -0.77; O 2.11 2.07 -0.77; Pt 2.04 -1.18 -1.99; O -3.50 2.02 -0.75; Pt 0.73 -3.64 -1.91; Pt 3.52 1.19 -1.91"}, "other site 1": {"energy_over_the_lowest_site_eV": 0.225, "place": "0.3 Å from an hcp hollow (above an atom of the second layer)", "nearest_neighbours_A": "1 O at 2.02, 1 Pt at 2.43, 2 Pt at 2.62", "height_over_the_clean_slab's_outermost_atom_A": 0.72, "most_displaced_atom_of_the_slab": "O, by 0.10 Å", "adatom's_Bader_charge_e": 0.56, "adatom's_Hirshfeld_moment_muB": 0.0, "change_in_the_work_function_eV": -0.62, "atoms_around_the_adatom_A": "Cu 0.00 0.00 0.00; O 1.66 -0.96 -0.63; Pt -1.18 0.67 -2.01; Pt 1.68 0.71 -1.88; Pt 0.22 -1.82 -1.88; Pt 0.30 3.03 -1.84; Pt -2.49 -1.79 -1.84; Pt 3.09 -1.79 -1.87; O -1.14 3.86 -0.71; O -3.92 -0.95 -0.71"}}, "in_the_other_searches": {"RPBE": {"lowest site": {"place": "an fcc hollow (above no atom of the second layer)", "nearest_neighbours_A": "1 Pt at 2.52, 2 Pt at 2.55", "size_of_the_adatom's_moment_muB": 0.0}, "saddle of the easiest hop": {"place": "0.4 Å from a bridge", "nearest_neighbours_A": "1 O at 2.22, 1 Pt at 2.47, 1 Pt at 2.60, 1 Pt at 2.87", "size_of_the_adatom's_moment_muB": 0.0}}}, "clean_surface": {"work_function_eV": {"r²SCAN+rVV10": 5.88, "PBEsol": 5.82, "RPBE": 5.64}, "top_layer's_d_band_centre_from_the_Fermi_level_eV": {"r²SCAN+rVV10": {"Pt": -2.73}}}, "free_atom": {"moment_muB": {"r²SCAN+rVV10": 1.0, "PBEsol": 1.0, "RPBE": 1.0}}, "notes_on_the_results": {"doubts": ["For the lowest site, saddle of the hop, other site 1 and clean slab, the program warned in r²SCAN+rVV10 that it couldn't rule out a lower magnetic state."]}, "run_times": ["r²SCAN+rVV10 relaxation of a bulk metal in the DFT code (1 atoms): 10 s on 8 vCPUs (AMD EPYC).", "r²SCAN+rVV10 relaxation of a clean slab (68 atoms): 1,327 s on 16 vCPUs (AMD EPYC).", "search for sites and paths on the learned potential PET-MAD-S v1.6.0 (69 atoms): 884 s on 8 vCPUs (AMD EPYC).", "r²SCAN+rVV10 single points that steer the search in the DFT code, 4 runs (69 atoms): 165 to 637 s each on 16 vCPUs (AMD EPYC, Intel Xeon).", "search for sites and paths on the learned potential PET-OMAD-S v1.0.0, corrected to the DFT points so far, 6 runs (69 atoms): 111 to 326 s each on 8 vCPUs (AMD EPYC, Intel Xeon).", "r²SCAN+rVV10 points that settle a minimum, and its search for lower states, in the DFT code, 2 runs (69 atoms): 1,864 to 3,206 s each on 16 vCPUs (AMD EPYC, Intel Xeon).", "r²SCAN+rVV10 points that settle a saddle, and its search for lower states, in the DFT code, 2 runs (69 atoms): 1,524 to 2,578 s each on 16 vCPUs (AMD EPYC, Intel Xeon).", "r²SCAN+rVV10 single point of a clean slab, with the search for lower states, in the DFT code (68 atoms): 1,991 s on 16 vCPUs (Intel Xeon).", "r²SCAN+rVV10 states of a free atom in the DFT code (1 atoms): 40 s on 8 vCPUs (AMD EPYC).", "r²SCAN+rVV10 single points for the adatom's vibrations in the DFT code, 2 runs (69 atoms): 361 to 409 s each on 16 vCPUs (AMD EPYC, Intel Xeon).", "PBEsol relaxation of a bulk metal in the DFT code (1 atoms): 7 s on 8 vCPUs (AMD EPYC).", "PBEsol relaxation of a clean slab, 2 runs (68 atoms): 26 to 659 s each on 16 vCPUs (AMD EPYC, Intel Xeon).", "PBEsol single point of a clean slab, with the search for lower states, in the DFT code (68 atoms): 463 s on 16 vCPUs (AMD EPYC).", "PBEsol states of a free atom in the DFT code (1 atoms): 11 s on 8 vCPUs (AMD EPYC).", "PBEsol points that settle a minimum, and its search for lower states, in the DFT code, 2 runs (69 atoms): 335 to 510 s each on 16 vCPUs (AMD EPYC, Intel Xeon).", "PBEsol points that settle a saddle, and its search for lower states, in the DFT code, 2 runs (69 atoms): 491 to 1,950 s each on 16 vCPUs (AMD EPYC, Intel Xeon).", "RPBE relaxation of a bulk metal in the DFT code (1 atoms): 8 s on 8 vCPUs (AMD EPYC).", "RPBE relaxation of a clean slab, 2 runs (68 atoms): 81 to 1,298 s each on 16 vCPUs (AMD EPYC, Intel Xeon).", "RPBE single point of a clean slab, with the search for lower states, in the DFT code (68 atoms): 526 s on 16 vCPUs (AMD EPYC).", "RPBE states of a free atom in the DFT code (1 atoms): 12 s on 8 vCPUs (AMD EPYC).", "RPBE points that settle a minimum, and its search for lower states, in the DFT code, 3 runs (69 atoms): 439 to 1,537 s each on 16 vCPUs (AMD EPYC, Intel Xeon).", "RPBE points that settle a saddle, and its search for lower states, in the DFT code, 3 runs (69 atoms): 496 to 1,797 s each on 16 vCPUs (AMD EPYC, Intel Xeon).", "RPBE single points that steer the search in the DFT code, 3 runs (69 atoms): 122 to 358 s each on 16 vCPUs (AMD EPYC, AMD EPYC 9755, Intel Xeon)."]}